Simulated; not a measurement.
{"formula": "Na2Ba2UO2S4", "space_group": "P-1", "property": "electric field gradients and quadrupole couplings", "method": {"name": "r²SCAN", "program": "dft", "known_error": "In our tests on 74 crystals, 83 quadrupole couplings of various elements lay typically 10% from the measured ones, and within 25% four times in five, though small ones can be far off."}, "notes": ["The gradients are for atoms at rest. Vzz is the tensor's principal value of largest size. A coupling is the size of eQVzz/h, for the isotope's tabulated quadrupole moment Q (Stone, IAEA, INDC(NDS)-0833, 2021). A site's number counts its element's sites in the structure's order. The gradients are calculated with harder PAW data than usual, which can change the gradients at elements other than U by about a tenth.", "Spin–orbit coupling is left out, which can move the gradients at and beside U. In our tests it moved some heavy elements' by next to nothing, and Bi's in Bi₂Se₃ by over half.", "The remaining notes are on the crystal's structure and ground state.", "The gap in r²SCAN is typically 20 to 30% too narrow, by our tests."], "caution": "Some of these results are doubtful; see the notes after them.", "values": {"sites": {"Na": {"Vzz_1e21_V_per_m2": 0.8, "asymmetry": 0.94, "isotope": "23Na", "quadrupole_coupling_size_MHz": 2.0, "highest_NQR_line_MHz": 1.14}, "Ba": {"Vzz_1e21_V_per_m2": 7.63, "asymmetry": 0.48, "isotope": "137Ba", "quadrupole_coupling_size_MHz": 43.5, "highest_NQR_line_MHz": 22.6}, "U": {"Vzz_1e21_V_per_m2": 23.9, "asymmetry": 0.21, "Vzz_axis": "towards a neighbouring O"}, "O": {"Vzz_1e21_V_per_m2": 1.08, "asymmetry": 0.83, "isotope": "17O", "quadrupole_coupling_size_MHz": 0.668, "highest_NQR_line_MHz": 0.182}, "S1": {"Vzz_1e21_V_per_m2": -2.22, "asymmetry": 0.08, "isotope": "33S", "quadrupole_coupling_size_MHz": 3.73, "highest_NQR_line_MHz": 1.87}, "S2": {"Vzz_1e21_V_per_m2": -1.4, "asymmetry": 0.43, "isotope": "33S", "quadrupole_coupling_size_MHz": 2.34, "highest_NQR_line_MHz": 1.21}}}, "structure": {"cell": {"a": 6.394, "b": 6.744, "c": 6.793, "alpha": 81.21, "beta": 67.13, "gamma": 72.77}, "sites": [["Na", "2i", 0.1291, 0.4063, 0.2104], ["Ba", "2i", 0.4187, 0.8095, 0.3247], ["U", "1a", 0, 0, 0], ["O", "2i", 0.2353, 0.0845, 0.0445], ["S", "2i", 0.1016, 0.1988, 0.6177], ["S", "2i", 0.319, 0.6576, 0.8196]], "relaxed_in": "r²SCAN", "starting_structure": "a measured one from the Crystallography Open Database"}, "ground_state": {"method": "r²SCAN", "program": "dft", "energy_above_hull_meV_per_atom": 0, "magnetic_order": "none"}, "notes_on_the_results": {"notes": ["Where the asymmetry is near 1, Vzz's sign and axis say little."]}, "run_times": {"this_property": ["r²SCAN single point with electric field gradients (11 atoms, 150 k-points, 800 eV cutoff): 22 s on 16 vCPUs (AMD EPYC)."]}}